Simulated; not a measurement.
{"formula": "VRh8", "space_group": "I4/mmm", "property": "optical response and colour of a metal", "method": {"name": "r²SCAN", "program": "dft", "known_error": "In our tests on 21 metals, its reflectance near 633 nm missed the measured one by 4 percentage points in the median, but by 19 to 28 in copper, TiN and AuAl₂, and in an earlier test by 38 in VN."}, "notes": ["The spectrum is that of independent particles, without local fields or spin–orbit coupling. The free electrons' damping isn't calculated, but taken as 0.1 eV. The transitions between bands are smeared by 0.1 eV, and their lifetimes, which would smooth peaks and dips, are left out.", "A reflectance is a flat surface's at normal incidence, and the colour is that of its mirror reflection in daylight. They and ε are means over polarisations. The film is free-standing and has that mean ε, and the sunlight is AM1.5G. The sphere is far smaller than the wavelength, and a value for a range is a mean over photon energy.", "The lowest plasmon is taken as the first energy at which ε₁ rises through zero with an ε₂ under 2, or under 5 if that zero is sharp. The strongest peak of energy loss can lie far higher. Over 8 eV ε₁ often grazes zero, so the plasmon can be many eV wide, and another zero could have counted. Its energy hasn't been tested against measurement."], "values": {"unscreened_plasma_energy_of_free_electrons_eV": 5.19, "least_unscreened_plasma_energy_over_polarisations_eV": 4.87, "polarisation_of_plasmon_and_onset": "along c", "lowest_plasmon_eV": 9.38, "interband_onset_eV": null, "reflectance_percent": {"450 nm": 77, "550 nm": 79, "633 nm": 80, "650 nm": 80}, "permittivity_at_633_nm": {"ε1": -35, "ε2": 40}, "interband_ε2": {"0.5 eV": 247, "0.75 eV": 113, "1 eV": 76, "1.25 eV": 72, "1.5 eV": 71, "2 eV": 38, "3 eV": 18, "5 eV": 4.4}, "plasmonic_quality_−ε1/ε2_at_633_nm": 0.88, "colour_CIELAB": {"L*": 91, "a*": 0, "b*": 1, "C*": 1}, "sunlight_absorbed_by_an_opaque_piece_percent": 20, "daylight_through_a_10_nm_film_percent": 8, "width_of_hyperbolic_range_eV": 0.0, "absorption_of_a_small_sphere_in_water_um2_per_um3": {"400 to 700 nm": 6.0, "700 to 1350 nm": 1.7}, "mean_interband_ε2_from_800_to_2500_nm": 100}, "structure": {"cell": {"a": 8.051, "c": 3.779}, "sites": [["V", "2a", 0, 0, 0], ["Rh", "8h", 0.3383, 0.3383, 0], ["Rh", "8i", 0.3303, 0, 0]], "relaxed_in": "r²SCAN", "starting_structure": "a calculated one, made by putting other elements into a structure from the Materials Project or the Crystallography Open Database and relaxing it with the learned potential PET-OMat"}, "ground_state": {"method": "r²SCAN", "program": "dft", "energy_above_hull_meV_per_atom": 3, "magnetic_order": "none"}, "notes_on_the_results": {"notes": ["The free electrons' plasma energy is 5.19 eV (4.9 across c and 5.8 along c). The plasmon is given for light polarised along c, where the crystal conducts best. With the transitions between bands, the lowest plasmon lies at 9.38 eV, where that polarisation's ε₁ rises through zero and ε₂, with the free electrons' part, is 1.2.", "For light polarised along c, the ε₂ of the transitions between bands is already over 1 at 0.3 eV, the lowest energy that is looked at, so no onset is given. A clear window, in which it stays under 1 just above the plasmon, is looked for only where the plasmon lies under 5 eV.", "The absorption of a small sphere of it in water has no strong, clear peak between 0.5 and 5 eV, but rises to 68 μm² per μm³ by 5 eV. The sphere's plasmon needs ε₁ near −3.5 and a small ε₂."]}, "run_times": {"this_property": ["r²SCAN single point with independent-particle optics (9 atoms, 648 k-points, 84 empty bands): 16 min on 4 vCPUs (AMD EPYC)."]}}